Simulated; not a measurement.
{"formula": "La3ONS2", "space_group": "C2/m", "property": "point defect", "of": {"defect": "S on O's site"}, "method": {"name": "HSE06 supercell at one k-point, with the atoms held where r²SCAN left them after a search in PBEsol, and corrected for its size", "program": "VASP 6.6.1, with our DFT code for the band gap and the permittivities, and pydefect 0.10.1 for the correction"}, "notes": ["Charges from +2 to −2 were calculated, in a supercell of 56 atoms whose images lie 10.0 Å apart. There, at one mean-value k-point, away from Γ, VASP relaxed 16 defect structures with PBEsol, and then, with r²SCAN, the best at each charge that the defect held. A relaxation stops, often at its first step in the second functional, once it is predicted to gain under 4 meV more in the first or 8 meV in the second, and that gain is counted. One that runs out of steps may have up to 50 meV left. The size correction (after Kumagai and Oba) uses a static permittivity of 15.0 to 19.7 by axis.", "An electron that might trap itself beside it wasn't sought. Only the nearest neighbours are listed, so longer bonds may be left out.", "The remaining notes are on the crystal's structure and ground state.", "The gap in r²SCAN is typically 20 to 30% too narrow, by our tests."], "caution": "Some of these results are doubtful; see the notes after them.", "values": {"host_band_gap_eV": 2.93, "stable_charges": [2, 1, 0], "transition_levels": [{"charges": "+2/+1", "above_valence_band_eV": 0.02, "below_conduction_band_eV": 2.91}, {"charges": "+1/0", "above_valence_band_eV": 0.51, "below_conduction_band_eV": 2.41}]}, "structure": {"cell": {"a": 15.88, "b": 4.091, "c": 10.07, "beta": 97.78}, "sites": [["La", "4i", 0.0447, 0, 0.2696], ["La", "4i", 0.2014, 0, 0.6706], ["La", "4i", 0.3854, 0, 0.0481], ["O", "4i", 0.4663, 0, 0.8565], ["N", "4i", 0.1013, 0, 0.8105], ["S", "4i", 0.2108, 0, 0.1552], ["S", "4i", 0.369, 0, 0.5235]], "relaxed_in": "r²SCAN", "starting_structure": "a calculated one, made by putting other elements into a structure from the Materials Project or the Crystallography Open Database and relaxing it with the learned potential PET-OMat"}, "ground_state": {"method": "r²SCAN", "program": "our DFT code", "energy_above_hull_meV_per_atom": 4, "magnetic_order": "none"}, "notes_on_the_results": {"notes": ["VASP then ran HSE06 on four of the defect's structures and on the perfect cell, with the atoms held. Those are the states that were stable in r²SCAN or might become so, and the hybrid hasn't tested any other charge. The valence-band top is the perfect cell's highest level, moved by r²SCAN's step from its k-point to the true top, and the gap of 2.9 eV is HSE06's by our DFT code.", "As the Fermi level rises through the gap, the defect's charge goes from +2 to +1, then 0. (+2/+1) lies 0.02 eV above the valence-band top and 2.91 eV below the conduction-band bottom. (+1/0) lies 0.51 eV above the valence-band top and 2.41 eV below the conduction-band bottom. No negative state was found to be stable in the gap.", "Counting from the valence-band top, the study from r²SCAN's energies, in the same gap, has (+1/0) at 0.56 eV.", "At a charge of 0, it has 4 La at 2.67 to 2.73 Å, 1 O at 3.15 Å and 2 N at 3.20 to 3.23 Å, where O had 4 La at 2.40 to 2.46 Å, 1 O at 2.94 Å and 2 N at 3.04 Å. At a charge of +1, with one unpaired electron and 62% of the atoms' spin on one N, it has 4 La at 2.67 to 2.75 Å, 2 N at 2.99 to 3.19 Å and 1 O at 3.16 Å, where O had 4 La at 2.40 to 2.46 Å, 1 O at 2.94 Å and 2 N at 3.04 Å. At a charge of +2, it has 1 O at 1.72 Å and 1 La at 2.64 Å, where O had 4 La at 2.40 to 2.46 Å (of which 3 La are now 2.71 to 2.92 Å away), and lies 0.5 Å off the site, and one O atom has moved 0.7 Å towards the defect's site.", "Much of the conduction-band bottom lies on La, whose 4f levels r²SCAN misplaces, so the defect's levels are less sure than usual. That near the valence-band top, and at so high a charge, (+2/+1) may not lie in the gap at all, given the error of the correction for the cell's size.", "In the study in r²SCAN, the last hole at a charge of +2 is bound hardly more deeply, if at all, than one that traps itself in the perfect crystal, which gains 0.29 eV with its self-interaction avoided. So it may belong or pass to the host, and that charge may not be stable. HSE06 often makes so wide a gap too narrow, by a few tenths of an eV or, in the widest, by over 2 eV, so levels may lie further from one edge or both than is given, and one just inside the true gap may be missed."], "on_the_method": {"known_error": "This sort of defect wasn't checked systematically, but donors' levels deeper than 0.1 eV were 0.3 eV from measured ones on average, and anion vacancies' 0.5 eV."}}, "run_times": {"this_property": ["Our DFT code, r²SCAN single point (14 atoms, 36 k-points): 15 s on 4 vCPUs (Intel Xeon).", "Our DFT code, HSE06 single point with band energies (14 atoms, 36 k-points, bands at 3 k-points): 3.4 min on 16 vCPUs (Intel Xeon).", "Our DFT code, r²SCAN single point with band energies (14 atoms, 60 k-points, bands at 4 k-points): 25 s on 4 vCPUs (Intel Xeon).", "Our DFT code, r²SCAN DFPT Γ-point phonons, permittivity and Born charges with their ground state (14 atoms, 60 k-points, further k-points of its own for the field's response): 52 s on 16 vCPUs (AMD EPYC).", "pydefect, finite-size charge corrections, 23 runs: 2 to 4 s each on 4 vCPUs, summing to 58 s.", "Its runs, timed or not, include those on the perfect crystal, and the semilocal search for the defect's structures."]}}